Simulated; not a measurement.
{"formula": "MnPdTiSe4", "space_group": "Cm", "property": "relaxed structure and formation energy", "method": {"name": "r²SCAN", "program": "dft", "known_error": "On magnetic metals in our tests, it missed measured formation enthalpies by 0.08 eV per atom and volumes by 2% on average. Its competing phases and elements may have used any of our builds. Put on one zero, their energies agreed within 0.13 meV per atom in nine of ten, but about one magnetic run in fifty ended in another state."}, "notes": ["A learned potential took the relaxation's first steps, and DFT finished it. No distortion of lower symmetry was looked for, except any that an order of spins or orbitals brings, so the crystal may be unstable against one.", "The hull is built from a list of measured and predicted phases of these elements, in the same method. Most of those were relaxed by a learned potential and then loosely by DFT, which in a few left the potential's cell as it was.", "In our tests the cohesive energies of 22 transition metals missed by 0.4 eV per atom on average, and a compound carries its elements' errors in proportion.", "The states at the Fermi level are averaged over about 0.1 eV.", "A label such as Se1 counts that element's sites, in the structure's order.", "Our list of phases has no other structure of this formula, so none was compared.", "Without a U, r²SCAN can turn an insulating sulfide or selenide with moments into a metal, as r²SCAN did GaV₄S₈ in our tests, though most such metals had no gap in HSE06 either.", "r²SCAN can give a metal moments that are too large, or that the real one lacks, and can choose the wrong order."], "structure": {"cell": {"a": 13.586, "b": 3.652, "c": 6.368, "beta": 116.58}, "sites": [["Mn", "2a", 0, 0, 0], ["Pd", "2a", 0.249, 0, 0.2982], ["Ti", "2a", 0.7408, 0, 0.6876], ["Se", "2a", 0.1069, 0, 0.4636], ["Se", "2a", 0.3529, 0, 0.0149], ["Se", "2a", 0.628, 0, 0.9711], ["Se", "2a", 0.882, 0, 0.5544]], "relaxed_in": "r²SCAN", "before_relaxation": {"source": "a calculated one from the Open Quantum Materials Database", "space_group": "Cm", "cell": {"a": 13.209, "b": 3.625, "c": 6.443, "beta": 117.53}, "sites": [["Mn", "2a", 0, 0, 0], ["Pd", "2a", 0.253, 0, 0.3073], ["Ti", "2a", 0.742, 0, 0.6853], ["Se", "2a", 0.1018, 0, 0.4536], ["Se", "2a", 0.3561, 0, 0.016], ["Se", "2a", 0.6285, 0, 0.9707], ["Se", "2a", 0.8938, 0, 0.5672]]}}, "values": {"formation_energy_eV_per_atom": -0.848, "energy_above_hull_meV_per_atom": 88, "cohesive_energy_eV_per_atom": 4.01, "band_gap_eV": 0.0, "states_at_fermi_level_per_eV_per_atom": 0.49, "unenhanced_sommerfeld_coefficient_mJ_per_K2_per_mol_of_atoms": 1.16, "density_g_per_cm3": 6.17, "volume_Å3_per_atom": 20.18, "magnetic_order": "ferrimagnetic", "kind_of_order_is_decided_in_this_method": true, "net_moment_μB_per_formula_unit": 3.69, "dimensions_of_bonding": 3, "is_polar": true, "nearest_neighbours_Å": {"Ti–Se": 2.42, "Mn–Se": 2.56, "Pd–Se": 2.57}, "neighbours": {"Mn": "6 Se at 2.56 to 2.74 Å, 1 Pd at 3.05 Å and 1 Ti at 3.18 Å [MnSe₆ octahedron, angles 84 to 93°]", "Pd": "6 Se at 2.57 to 2.74 Å, 1 Mn at 3.05 Å and 2 Ti at 3.12 Å [PdSe₆ octahedron, angles 79 to 101°]", "Ti": "6 Se at 2.42 to 2.84 Å, 2 Pd at 3.12 Å and 1 Mn at 3.18 Å [TiSe₆ octahedron, uneven bonds, angles 78 to 107°]", "Se1": "2 Ti at 2.52 Å, 1 Pd at 2.58 Å and 1 Mn at 2.64 Å", "Se2": "2 Ti at 2.68 Å, 2 Mn at 2.74 Å and 1 Pd at 2.74 Å", "Se3": "2 Mn at 2.58 Å, 2 Pd at 2.70 Å and 1 Ti at 2.84 Å", "Se4": "1 Ti at 2.42 Å, 1 Mn at 2.56 Å and 2 Pd at 2.57 Å"}, "shortest_distances_of_other_pairs_Å": {"Mn–Mn": 3.65, "Pd–Pd": 3.65, "Ti–Ti": 3.65}, "lowest_mixture_of_other_formulas": [{"formula": "TiSe2", "space_group": "P-3m1", "share_of_atoms": 0.429, "formation_energy_eV_per_atom": -1.297, "structure_is_from": "the Materials Project"}, {"formula": "MnSe", "space_group": "F-43m", "share_of_atoms": 0.286, "formation_energy_eV_per_atom": -0.94, "structure_is_from": "the Materials Project"}, {"formula": "PdSe", "space_group": "P4_2/m", "share_of_atoms": 0.286, "formation_energy_eV_per_atom": -0.389, "structure_is_from": "the Materials Project"}], "energy_above_that_mixture_meV_per_atom": 88}, "notes_on_the_results": {"notes": ["Through its 6 Se, Mn shares faces with 1 Pd and 1 Ti, edges with 2 Mn, and corners with 6 Pd and 6 Ti. Through its 6 Se, Pd shares a face with 1 Mn, edges with 2 Pd and 4 Ti, and corners with 6 Mn. Through its 6 Se, Ti shares a face with 1 Mn, edges with 4 Pd and 2 Ti, and corners with 6 Mn.", "The formation energy is relative to antiferromagnetic δ-Mn (lower in r²SCAN than its usual form), fcc Pd (ferromagnetic in r²SCAN, unlike the real metal; the moments lower that metal by about 10 meV per Pd atom), ω-Ti (lower in r²SCAN than its usual form) and trigonal Se.", "The MnSe in the mixture lies 40 meV per atom below its usual form, which is in space group Fm-3m (COD 1541251)."]}, "run_times": {"relaxation_and_ground_state": ["The learned potential PET-OMat, first guess at the structure, which DFT may not use (7 atoms): 9 s on 4 vCPUs (AMD EPYC).", "r²SCAN single point (7 atoms, 64 k-points, spin-polarised): 48 s on 4 vCPUs (AMD EPYC).", "r²SCAN single point (7 atoms, 324 k-points, spin-polarised, light settings): 40 s on 16 vCPUs (AMD EPYC).", "r²SCAN relaxation, 3 runs (spin-polarised): from 34 s (7 atoms, 288 k-points, 8 steps) to 4.3 min (28 atoms, 80 k-points, 6 steps) on 16 vCPUs (AMD EPYC), summing to 6.3 min.", "r²SCAN single point, 18 runs (spin-polarised): from 14 s (7 atoms, 400 k-points, light settings) to 3.2 min (28 atoms, 192 k-points) on 16 vCPUs, summing to 12 min.", "r²SCAN single point with band energies (7 atoms, 768 k-points, bands at 414 k-points, spin-polarised): 72 s on 16 vCPUs (AMD EPYC).", "Together these used 5.4 vCPU-hours."]}}